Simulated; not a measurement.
{"formula": "Al4SnO7", "space_group": "Pmn2_1", "property": "point defect", "of": {"defect": "O vacancy", "site": ["O", "4b", 0.1479, 0.1957, 0.6646]}, "method": {"name": "HSE06 supercell at one k-point, with the atoms held where r²SCAN left them after a search in PBEsol, and corrected for its size", "program": "VASP 6.6.1, with our DFT code for the band gap and the permittivities, and pydefect 0.10.1 for the correction", "known_error": "Seven anion vacancies' levels were 0.5 eV from measured ones on average."}, "notes": ["Only the nearest neighbours are listed, so longer bonds may be left out.", "The remaining notes are on the crystal's structure and ground state.", "The gap in r²SCAN is typically 20 to 30% too narrow, by our tests."], "caution": "Some of these results are doubtful; see the notes after them.", "structure": {"cell": {"a": 12.64, "b": 5.177, "c": 4.966}, "sites": [["Al", "4b", 0.1207, 0.1699, 0], ["Al", "4b", 0.2443, 0.6732, 0.0139], ["Sn", "2a", 0, 0.6663, 0.3401], ["O", "2a", 0, 0.3104, 0.1005], ["O", "4b", 0.1237, 0.8375, 0.0835], ["O", "4b", 0.1479, 0.1957, 0.6646], ["O", "4b", 0.2199, 0.3643, 0.1676]], "relaxed_in": "r²SCAN", "starting_structure": "a calculated one from the Alexandria database"}, "values": {"host_band_gap_eV": 4.67, "stable_charges": [2, 0], "further_charges_may_be_stable": true, "transition_levels": [{"charges": "+2/0", "above_valence_band_eV": 2.65, "below_conduction_band_eV": 2.02}]}, "ground_state": {"method": "r²SCAN", "program": "our DFT code", "energy_above_hull_meV_per_atom": 110, "magnetic_order": "none"}, "notes_on_the_results": {"notes": ["Charges from +2 to 0 were calculated, in a supercell of 96 atoms whose images lie 10.4 Å apart. There, at one mean-value k-point, away from Γ, VASP relaxed ten defect structures with PBEsol, and then, with r²SCAN, the best at each charge that the defect held. A relaxation stops, often at its first step in the second functional, once it is predicted to gain under 4 meV more in the first or 8 meV in the second, and that gain is counted. One that runs out of steps may have up to 50 meV left. The size correction (after Kumagai and Oba) uses a static permittivity of 5.7 to 8.5 by axis. Of three sites it is on the one that is lowest at a charge of +2, by 0.88 and 2.06 eV in PBEsol. Its other charges were started only there, and on another site its levels may differ. Of the four sites that O has, only three were calculated.", "VASP then ran HSE06 on four of the defect's structures and on the perfect cell, with the atoms held. Those are the states that were stable in r²SCAN or might become so, and the hybrid hasn't tested any other charge. The valence-band top is the perfect cell's highest level, moved by r²SCAN's step from its k-point to the true top, and the gap of 4.7 eV is HSE06's by our DFT code. These values leave out spin–orbit coupling, which narrows the ground state's gap by 0.02 eV.", "As the Fermi level rises through the gap, the defect's charge goes from +2 to 0. (+2/0) lies 2.65 eV above the valence-band top and 2.02 eV below the conduction-band bottom. It takes more than one electron at once (negative U), and there the charge +1 lies 1.17 eV higher. No negative state was found to be stable in the gap.", "Counting from the valence-band top, the study from r²SCAN's energies, in the same gap, has (+2/0) at 2.65 eV.", "At a charge of +2, one Al atom nearby moves 1.3 Å away from the site, and then has 4 O at 1.73 to 1.86 Å, while one other Al atom moves 0.8 Å away from the site. At a charge of 0, its 2 nearest Al (at first 1.70 Å away) move about 0.2 Å inwards.", "No run was made at a negative charge, since the search stops where PBEsol shows no level of the defect's own for more electrons, so such a state isn't ruled out.", "HSE06 often makes so wide a gap too narrow, by a few tenths of an eV or, in the widest, by over 2 eV, so levels may lie further from one edge or both than is given, and one just inside the true gap may be missed."]}, "run_times": {"this_property": ["Our DFT code, r²SCAN single point (24 atoms, 32 k-points): 14 s on 4 vCPUs (AMD EPYC).", "Our DFT code, HSE06 single point with band energies (24 atoms, 18 k-points, bands at 1 k-point): 74 s on 16 vCPUs (AMD EPYC).", "Our DFT code, r²SCAN single point with band energies (24 atoms, 64 k-points, bands at 4 k-points): 19 s on 4 vCPUs (AMD EPYC).", "Our DFT code, r²SCAN DFPT Γ-point phonons, permittivity and Born charges with their ground state (24 atoms, 32 k-points, further k-points of its own for the field's response): 62 s on 16 vCPUs (AMD EPYC).", "pydefect, finite-size charge corrections, 17 runs: 2 to 6 s each on 4 vCPUs, summing to 45 s.", "Its runs, timed or not, include those on the perfect crystal, and the semilocal search for the defect's structures."]}}